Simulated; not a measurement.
{"formula": "Ca3Ni2Al7", "space_group": "R-3m", "property": "plasma frequency and Fermi velocity", "method": {"name": "r²SCAN", "program": "The DFT code and BoltzTraP2 26.3.1", "known_error": "In our tests on 28 metals, its plasma frequencies missed the measured ones by 13% in the median and were mostly too high, most of all in the magnets Fe and FeSn, at 1.7 and 2.6 times the measured."}, "notes": ["BoltzTraP2 interpolated the bands from 826 irreducible k-points. The sums over the Fermi surface are at 300 K, without spin–orbit coupling. The plasma frequency is Drude's, unscreened. All electrons are taken to have one mean free path λ, which isn't calculated. Correlations that make electrons heavier are left out."], "values": {"plasma_frequency_eV": 4.22, "rms_fermi_velocity_1e5_m_per_s": 5.17, "resistivity_times_mean_free_path_1e-16_ohm_m2": 15.0, "lowest_plasma_frequency_eV": 3.78, "highest_plasma_frequency_eV": 4.42, "resistivity_times_mean_free_path_along_best_axis_1e-16_ohm_m2": 13.9, "resistivity_times_mean_free_path_along_worst_axis_1e-16_ohm_m2": 18.1}, "structure": {"cell": {"a": 5.53, "c": 25.339}, "sites": [["Ca", "3a", 0, 0, 0], ["Ca", "6c", 0, 0, 0.1452], ["Ni", "6c", 0, 0, 0.3349], ["Al", "3b", 0, 0, 0.5], ["Al", "18h", 0.1654, 0.8346, 0.2598]], "relaxed_in": "r²SCAN", "starting_structure": "a calculated one from the Alexandria database"}, "ground_state": {"method": "r²SCAN", "program": "dft", "energy_above_hull_meV_per_atom": 38, "magnetic_order": "none"}, "notes_on_the_results": {"notes": ["The plasma frequency is 4.42 eV in the ab plane and 3.78 along c, with a root mean square of 4.22. On their own k-mesh, these sums have 0.47 states per eV and atom at the Fermi level.", "The resistivity times λ is 13.9 × 10⁻¹⁶ Ω m² in the ab plane and 18.1 along c, with a harmonic mean of 15.0."]}, "run_times": {"this_property": ["r²SCAN single point with band energies (12 atoms, 196 k-points, bands at 48 k-points): 16 s on 4 vCPUs (AMD EPYC).", "r²SCAN single point with band energies, 6 runs (12 atoms, 196 k-points): from 11 s (bands at 132 k-points) to 24 s (bands at 320 k-points) on 16 vCPUs (AMD EPYC), summing to 1.8 min.", "BoltzTraP2, band interpolation and Boltzmann transport, 4 runs (12 atoms, 7 bands): from 6 s (48 irreducible k-points) to 10 s (826 irreducible k-points) on 4 vCPUs (AMD EPYC), summing to 29 s.", "Together these used 31 vCPU-minutes."]}}